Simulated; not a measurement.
{"formula": "MgNb2Co2", "space_group": "P4/mbm", "property": "magnetic ordering temperature, exchange couplings and magnons", "method": {"name": "r²SCAN linear response, with a classical Monte Carlo", "program": "The DFT code and UppASD 6.0.2"}, "notes": ["The spins are turned slightly, with all the electrons free to relax, and the energy is mapped on E = −Σ J e·e over pairs of unit vectors, so a positive J favours parallel spins.", "The Curie–Weiss temperature is much rougher than an ordering temperature, and can have the wrong sign where couplings compete.", "A coupling's neighbours are the number of such pairs that an atom of its first site has, on average.", "The remaining notes are on the crystal's structure and ground state.", "r²SCAN puts the magnetic metals Cr, Fe and Co too low in energy beside many of their compounds, so one that has been made can seem unstable, most of all where that element is among its competing phases.", "r²SCAN can give a metal moments that are too large, or that the real one lacks, and can choose the wrong order."], "caution": "Some of these results are doubtful; see the notes after them.", "values": {"neel_temperature_K": 321, "mean_field_temperature_K": 425, "curie_weiss_temperature_K": -301, "model_keeps_the_order": true, "magnon_bandwidth_meV": 519, "fastest_magnon_speed_km_per_s": 180, "slowest_magnon_speed_km_per_s": 93, "mean_spins_with_what_they_induce_μB": {"Co": 0.59}, "chief_couplings": [{"pair": "Co–Co", "distance_Å": 2.6, "neighbours": 1, "spins": "parallel", "J_meV": -17.4}, {"pair": "Co–Co", "distance_Å": 3.01, "neighbours": 2, "spins": "parallel", "J_meV": 12.9}, {"pair": "Co–Co", "distance_Å": 3.95, "neighbours": 4, "spins": "opposed", "J_meV": -12.7}, {"pair": "Co–Co", "distance_Å": 3.97, "neighbours": 2, "spins": "parallel", "J_meV": 1.6}, {"pair": "Co–Co", "distance_Å": 4.96, "neighbours": 8, "spins": "opposed", "J_meV": -4.7}, {"pair": "Co–Co", "distance_Å": 6.01, "neighbours": 2, "spins": "parallel", "J_meV": 7.3}, {"pair": "Co–Co", "distance_Å": 7.45, "neighbours": 1, "spins": "parallel", "J_meV": -7.8}]}, "structure": {"cell": {"a": 7.107, "c": 3.007}, "sites": [["Mg", "2a", 0, 0, 0], ["Nb", "4h", 0.1657, 0.6657, 0.5], ["Co", "4g", 0.3708, 0.8708, 0]], "relaxed_in": "r²SCAN", "starting_structure": "a calculated one from the Alexandria database"}, "ground_state": {"method": "r²SCAN", "program": "dft", "energy_above_hull_meV_per_atom": 94, "magnetic_order": "antiferromagnetic"}, "notes_on_the_results": {"notes": ["In this calculation it is a metal.", "All of one atom's couplings add up to: Co +110 meV. In such a sum each counts as positive where it favours this order. The model fades them out between 12 and 24 Å, and each sum is of the faded ones, though the chief couplings are given whole. In the model, parallel spins lie 94 meV per spin above this order, with the structure held.", "In the model this order is stable against every small turn, so no spiral, canting or other order lies lower.", "Moments this small change their size as they turn, which the model leaves out, so the temperatures may be wrong by a factor of two or more.", "The magnons are from linear spin-wave theory without anisotropy. The higher magnons would be broadened by the electrons' spin flips. The model holds these small moments at a fixed size, so its magnons may be far off.", "The response is on a k-mesh of 784 points, with a smearing of 0.1 eV.", "A metal's distant couplings converge slowly. In our test on 142 metals of up to 16 atoms, by the force theorem, a k-mesh 1.5 times as fine, with the couplings faded out by 36 Å, changed the mean-field temperature by a median 1%. It changed those stiffnesses and magnon speeds that we would give as values by a median 3%, and one in ten by over 14%, and it reversed the order's stability against small turns in 9 of the metals."]}, "run_times": {"this_property": ["r²SCAN single point (10 atoms, 90 k-points, spin-polarised, light settings): 17 s on 4 vCPUs (Intel Xeon).", "r²SCAN single point with exchange couplings (10 atoms, 784 k-points, spin-polarised): 9.6 min on 16 vCPUs (Intel Xeon).", "UppASD, classical Heisenberg Monte Carlo temperature scan with the model's ground state and spin waves (4 spins and 3,018 couplings per cell, supercells of some thousands of spins): 4.1 min on 4 vCPUs (AMD EPYC).", "Together these used 2.9 vCPU-hours."]}}